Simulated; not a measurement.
{"material": "amorphous SiO₂/largely crystalline HfO₂ with an oxide layer of 75% Ce and 25% Nb", "family": "dipole layers between amorphous silica and largely crystalline hafnia", "design": {"dopant": "Nb", "codopant": "Ce", "share": 75}, "added_cations_1e14_per_cm2": {"Ce": 5.44, "Nb": 1.81}, "method": "Learned potentials made this structure. NEP89 quenched the two films, and PET-MAD relaxed them, and then, with every mass set to 25 u, melted the middle of the stack at 5000 K, held it at 3200 K for 4.5 ps, cooled it to 1400 K in 9 ps and then to 100 K, and relaxed it. r²SCAN at 500 eV (PAW, Γ point, dipole correction) then relaxed it for up to 12 steps, towards 0.12 eV/Å. Atoms tagged 0 stayed where the potentials put them, and those tagged 2 moved as one body. The undoped stacks' and crystalline oxides' values were calculated beforehand in the DFT code, with the same PAW files. A threshold shift is the vacuum step of a blank, which is the same stack with a layer of HfO₂, less this stack's.", "check_against_measurements": "This method missed its check: for six elements, differences between mean shifts were 0.32 V off, where 0.25 was allowed and predicting no change gives 0.44. That supports a large change's direction, and not its size. The other quantities are unchecked. No measured shift was compared for Ce. No measured shift was compared for Nb.", "limits": "There is no silicon channel, gate metal or fixed charge, and the layer was put at the interface by hand. The potentials have no explicit long-range electrostatics. PET-MAD's energies favour large dipoles more than r²SCAN's do, so it probably exaggerates differences between layers. The slab's free faces can set its gap. The melt's height is fixed by an assumed volume for each oxide, which the added thickness mostly repeats.", "note": "This is one small glass. Its step scatters from glass to glass by 0.6 to 1.2 V, depending on the layer, so only the mean of many is a prediction. A state's shares are as the DFT code divides it among the atoms, and another division would give other shares.", "zero_of_the_shifts": "The blank only adds HfO₂ to HfO₂, which should shift nothing, yet its vacuum step lies 0.26 ± 0.05 V from that of the stack with no layer, for an unknown cause. So the zero of these shifts is unsure by about that much, and those from the blank were mostly more negative than the measured ones.", "threshold_shift_of_all_cells_V": {"mean": -0.548, "standard_error": 0.058, "cells": 121, "mean_from_the_stack_with_no_layer": -0.285}, "r2SCAN": {"vacuum_step_hafnia_less_silica_eV": -1.181, "slab_gap_eV": 0.915, "highest_filled_state_shares": {"Si": 0.0, "O": 0.94, "Hf": 0.03, "Ce": 0.02, "Nb": 0.01}, "lowest_empty_state_shares": {"Si": 0.0, "O": 0.05, "Hf": 0.0, "Ce": 0.95, "Nb": 0.01}, "threshold_shift_V": -0.298, "largest_force_left_eV_per_angstrom": 0.086, "dopants": {"Ce": {"effective_coordination_number": 4.86, "oxygen_bond_angstrom": 2.221, "share_of_its_oxygens_on_Si": 0.54, "share_of_its_oxygens_on_Hf": 0.46}, "Nb": {"effective_coordination_number": 5.41, "oxygen_bond_angstrom": 1.986, "share_of_its_oxygens_on_Si": 0.0, "share_of_its_oxygens_on_Hf": 0.92}}, "Si_O_Si_bridges": 40, "oxygens_on_one_Si": 16, "O_O_bonds": 0}, "structure_from_the_learned_potentials": {"cell_angstrom": [10.5, 10.5, 30.0], "elements": "Si O Si O O O O O O Si O O Si O O O Si O O O Si O O O Si O O O O O Si O Si Si Si Si Si Si O O O O O Si Si O O O Si O O Si O Si Si O O Si O Si O O O O Si O O O O O Si O O Hf O O O O O O O O Hf Hf O Hf O O Hf O O O O O O O O O Hf Hf Hf Hf Hf Hf Hf O Hf O O O O O Hf Hf Hf Hf O O O Hf O O O Hf O O O Hf O O O O O Hf Hf O O O O Hf O Hf O O O O O O Ce O O Nb Ce Ce Ce Ce O O O O O O O Ce O O Nb O O", "tags": "0010100110000100011111110000010100001110001101101101011001100100011011102112212211121121212121122212121112211112112122112222112222121221121212211111111111111111111111111", "positions_angstrom": [[4.132, 8.754, 6.118], [2.688, 8.373, 5.416], [2.794, 8.283, 13.897], [7.721, 10.191, 6.479], [9.652, 8.815, 14.197], [3.812, 10.216, 6.726], [1.936, 1.716, 6.236], [4.519, 2.01, 10.427], [3.583, 8.48, 12.476], [5.612, 3.394, 6.83], [0.353, 2.418, 8.326], [10.269, 0.332, 6.832], [8.254, 7.881, 8.653], [9.654, 2.742, 10.519], [8.756, 3.938, 8.088], [3.432, 5.638, 8.536], [9.342, 2.672, 8.92], [1.836, 2.236, 10.728], [2.966, 3.026, 18.801], [5.455, 3.04, 13.313], [3.869, 9.094, 11.003], [6.386, 9.753, 13.623], [6.623, 3.475, 10.917], [1.59, 6.292, 10.287], [0.407, 1.832, 6.788], [3.043, 1.366, 8.506], [9.001, 9.326, 8.636], [4.945, 4.82, 6.406], [0.233, 7.231, 5.737], [2.943, 10.385, 10.704], [9.237, 6.753, 6.176], [3.58, 7.936, 9.91], [8.638, 3.799, 6.461], [2.546, 6.866, 9.161], [3.883, 5.871, 6.981], [1.753, 7.31, 6.263], [10.337, 7.536, 13.469], [4.951, 4.197, 14.323], [2.322, 9.575, 14.683], [9.83, 2.774, 5.96], [2.514, 5.866, 6.086], [5.71, 3.415, 8.434], [0.254, 1.766, 12.82], [0.648, 2.008, 14.398], [7.04, 8.724, 6.26], [4.232, 4.531, 10.696], [2.162, 2.343, 14.802], [8.46, 1.379, 8.442], [5.246, 3.433, 10.044], [8.034, 3.311, 13.271], [4.424, 7.41, 7.006], [8.251, 7.825, 11.619], [5.634, 8.903, 5.456], [6.584, 10.138, 12.051], [0.477, 2.72, 11.499], [9.16, 6.843, 7.799], [8.917, 5.226, 5.748], [3.064, 1.382, 10.107], [7.948, 7.308, 10.11], [3.354, 1.25, 6.937], [6.888, 8.104, 7.782], [7.313, 7.162, 12.757], [7.098, 3.296, 6.164], [4.581, 2.198, 6.426], [8.854, 0.055, 7.592], [3.605, 4.87, 13.715], [5.497, 8.104, 16.713], [1.863, 7.658, 7.883], [6.948, 1.205, 12.135], [3.828, 7.377, 14.768], [6.794, 2.811, 12.398], [8.114, 7.74, 5.513], [9.165, 1.506, 24.53], [7.339, 1.416, 18.638], [9.962, 6.112, 14.119], [6.356, 1.504, 24.58], [9.166, 5.009, 24.527], [8.112, 8.466, 21.024], [1.426, 3.255, 22.768], [3.921, 8.505, 24.531], [2.523, 8.174, 20.838], [5.894, 2.992, 19.494], [1.565, 8.291, 18.999], [10.46, 10.253, 24.156], [8.006, 4.926, 20.937], [2.998, 2.653, 16.626], [3.916, 1.511, 24.526], [5.337, 5.269, 20.445], [7.793, 1.506, 23.057], [2.883, 1.733, 20.856], [3.957, 6.754, 22.571], [2.796, 8.625, 17.318], [9.171, 8.507, 24.53], [5.643, 0.64, 18.207], [0.027, 5.026, 20.686], [3.913, 5.009, 24.531], [6.355, 5.004, 24.581], [3.95, 3.262, 22.571], [4.17, 3.333, 20.461], [5.21, 6.755, 24.157], [9.16, 10.207, 20.448], [2.544, 5.007, 23.055], [9.732, 2.732, 17.196], [9.35, 6.76, 20.463], [4.147, 7.018, 20.466], [6.676, 3.256, 22.767], [10.462, 6.756, 24.152], [0.824, 4.173, 12.09], [8.087, 1.692, 16.707], [7.98, 1.505, 20.846], [8.204, 3.448, 18.81], [9.202, 3.254, 22.573], [1.537, 5.04, 19.178], [1.629, 10.222, 16.452], [7.792, 5.006, 23.056], [4.643, 9.53, 17.793], [9.205, 10.254, 22.573], [1.106, 5.006, 24.578], [7.636, 9.551, 15.941], [9.432, 3.199, 20.487], [1.105, 1.504, 24.584], [6.362, 8.507, 24.582], [6.679, 10.255, 22.764], [5.205, 3.256, 24.154], [10.121, 3.026, 15.125], [4.912, 8.497, 19.476], [6.681, 6.757, 22.77], [5.213, 10.254, 24.155], [1.429, 10.256, 22.768], [3.955, 10.252, 22.574], [0.192, 9.018, 17.318], [9.205, 6.757, 22.57], [1.49, 7.404, 13.417], [2.548, 8.507, 23.057], [2.542, 1.506, 23.057], [2.796, 4.912, 20.824], [6.055, 5.353, 14.66], [1.432, 6.757, 22.762], [0.405, 3.37, 18.938], [10.456, 3.254, 24.157], [0.348, 6.632, 18.789], [7.797, 8.506, 23.058], [1.112, 8.504, 24.58], [0.294, 1.564, 20.954], [9.618, 1.296, 18.884], [4.526, 3.644, 15.805], [3.457, 0.662, 16.813], [10.415, 8.647, 20.17], [8.618, 8.22, 17.412], [7.937, 6.954, 15.835], [7.984, 9.448, 11.602], [6.796, 4.876, 19.2], [8.516, 4.841, 14.84], [2.597, 5.283, 11.9], [8.522, 0.183, 14.586], [3.896, 6.163, 16.692], [5.409, 9.63, 11.059], [7.973, 9.89, 18.802], [0.173, 0.598, 15.134], [2.301, 4.747, 17.073], [7.988, 6.502, 18.946], [1.825, 10.376, 18.994], [1.165, 1.732, 17.261], [6.31, 7.733, 14.65], [3.003, 6.563, 18.831], [9.819, 7.57, 11.922], [1.472, 1.614, 19.475], [9.107, 4.592, 16.771], [5.703, 5.382, 17.808]]}, "structure_after_r2SCAN": {"cell_angstrom": [10.5, 10.5, 30.0], "elements": "Si O Si O O O O O O Si O O Si O O O Si O O O Si O O O Si O O O O O Si O Si Si Si Si Si Si O O O O O Si Si O O O Si O O Si O Si Si O O Si O Si O O O O Si O O O O O Si O O Hf O O O O O O O O Hf Hf O Hf O O Hf O O O O O O O O O Hf Hf Hf Hf Hf Hf Hf O Hf O O O O O Hf Hf Hf Hf O O O Hf O O O Hf O O O Hf O O O O O Hf Hf O O O O Hf O Hf O O O O O O Ce O O Nb Ce Ce Ce Ce O O O O O O O Ce O O Nb O O", "tags": "0010100110000100011111110000010100001110001101101101011001100100011011102112212211121121212121122212121112211112112122112222112222121221121212211111111111111111111111111", "positions_angstrom": [[4.132, 8.754, 6.118], [2.688, 8.373, 5.416], [2.814, 8.085, 13.76], [7.721, 10.191, 6.479], [9.684, 8.58, 14.092], [3.812, 10.216, 6.726], [1.936, 1.716, 6.236], [4.541, 1.991, 10.426], [3.667, 8.466, 12.433], [5.612, 3.394, 6.83], [0.353, 2.418, 8.326], [10.269, 0.332, 6.832], [8.254, 7.881, 8.653], [9.65, 2.679, 10.516], [8.756, 3.938, 8.088], [3.432, 5.638, 8.536], [9.342, 2.672, 8.92], [1.88, 2.274, 10.73], [2.888, 2.644, 18.676], [5.504, 2.802, 13.217], [3.902, 9.08, 10.955], [6.334, 9.551, 13.549], [6.699, 3.333, 10.865], [1.64, 6.239, 10.31], [0.407, 1.832, 6.788], [3.043, 1.366, 8.506], [9.001, 9.326, 8.636], [4.945, 4.82, 6.406], [0.233, 7.231, 5.737], [2.982, 10.388, 10.719], [9.237, 6.753, 6.176], [3.57, 7.953, 9.863], [8.638, 3.799, 6.461], [2.546, 6.866, 9.161], [3.883, 5.871, 6.981], [1.753, 7.31, 6.263], [10.388, 7.292, 13.396], [4.92, 3.897, 14.247], [2.275, 9.307, 14.602], [9.83, 2.774, 5.96], [2.514, 5.866, 6.086], [5.71, 3.415, 8.434], [0.268, 1.537, 12.715], [0.642, 1.705, 14.301], [7.04, 8.724, 6.26], [4.344, 4.522, 10.693], [2.166, 1.983, 14.7], [8.46, 1.379, 8.442], [5.299, 3.392, 10.03], [8.089, 3.137, 13.181], [4.424, 7.41, 7.006], [8.245, 7.609, 11.599], [5.634, 8.903, 5.456], [6.616, 9.967, 12.001], [0.459, 2.619, 11.495], [9.16, 6.843, 7.799], [8.917, 5.226, 5.748], [3.087, 1.377, 10.102], [7.911, 7.232, 10.068], [3.354, 1.25, 6.937], [6.888, 8.104, 7.782], [7.278, 6.902, 12.682], [7.098, 3.296, 6.164], [4.581, 2.198, 6.426], [8.854, 0.055, 7.592], [3.541, 4.549, 13.699], [5.403, 7.684, 16.601], [1.863, 7.658, 7.883], [7.04, 1.019, 12.077], [3.818, 7.114, 14.589], [6.858, 2.622, 12.316], [8.114, 7.74, 5.513], [9.056, 1.041, 24.379], [7.291, 0.979, 18.481], [10.11, 5.945, 14.22], [6.247, 1.039, 24.429], [9.056, 4.544, 24.376], [8.028, 8.005, 20.861], [1.317, 2.79, 22.617], [3.812, 8.04, 24.38], [2.415, 7.708, 20.676], [5.805, 2.55, 19.326], [1.492, 7.841, 18.843], [10.351, 9.788, 24.005], [7.908, 4.46, 20.774], [2.999, 2.254, 16.513], [3.807, 1.046, 24.375], [5.252, 4.818, 20.295], [7.684, 1.041, 22.906], [2.796, 1.272, 20.692], [3.848, 6.289, 22.42], [2.73, 8.195, 17.169], [9.062, 8.042, 24.379], [5.635, 0.192, 17.962], [-0.048, 4.586, 20.546], [3.804, 4.544, 24.38], [6.246, 4.539, 24.43], [3.842, 2.797, 22.42], [4.086, 2.891, 20.328], [5.101, 6.29, 24.006], [9.065, 9.749, 20.314], [2.435, 4.541, 22.904], [9.694, 2.338, 17.064], [9.268, 6.316, 20.32], [4.051, 6.561, 20.329], [6.567, 2.791, 22.616], [10.354, 6.29, 24.001], [0.748, 4.048, 12.162], [8.076, 1.269, 16.501], [7.893, 1.045, 20.665], [8.128, 2.994, 18.647], [9.093, 2.789, 22.422], [1.465, 4.602, 19.048], [1.552, 9.861, 16.368], [7.684, 4.541, 22.905], [4.562, 9.102, 17.697], [9.096, 9.789, 22.422], [0.997, 4.541, 24.427], [7.588, 9.126, 15.814], [9.34, 2.762, 20.349], [0.996, 1.039, 24.433], [6.253, 8.042, 24.431], [6.57, 9.789, 22.613], [5.096, 2.791, 24.003], [10.14, 2.742, 15.033], [4.824, 8.057, 19.361], [6.572, 6.292, 22.619], [5.104, 9.789, 24.004], [1.32, 9.791, 22.617], [3.846, 9.787, 22.422], [0.121, 8.591, 17.143], [9.096, 6.292, 22.419], [1.535, 7.23, 13.193], [2.439, 8.042, 22.906], [2.433, 1.041, 22.906], [2.717, 4.473, 20.685], [5.959, 5.099, 14.614], [1.323, 6.292, 22.611], [0.327, 2.932, 18.821], [10.347, 2.789, 24.006], [0.274, 6.188, 18.632], [7.688, 8.041, 22.907], [1.003, 8.039, 24.428], [0.193, 1.124, 20.801], [9.56, 0.85, 18.697], [4.538, 3.252, 15.705], [3.395, 0.261, 16.741], [10.304, 8.204, 19.952], [8.59, 7.775, 17.301], [7.879, 6.598, 15.708], [8.037, 9.242, 11.672], [6.705, 4.426, 19.054], [8.594, 4.6, 14.767], [2.584, 5.058, 11.836], [8.472, -0.134, 14.532], [3.82, 5.773, 16.526], [5.47, 9.541, 10.948], [7.913, 9.448, 18.641], [0.127, 0.311, 15.035], [2.272, 4.338, 16.902], [7.916, 6.043, 18.806], [1.725, 9.938, 18.802], [1.134, 1.367, 17.143], [6.235, 7.458, 14.528], [2.934, 6.112, 18.672], [9.79, 7.243, 11.883], [1.387, 1.181, 19.328], [9.091, 4.227, 16.711], [5.61, 4.995, 17.673]]}, "run_times": ["melt and quench of 2 cells with the learned potential PET-MAD, 64 runs (169 atoms): 2,095 to 5,695 s each on 4 vCPUs (AMD EPYC, Intel Xeon).", "r²SCAN relaxation, 127 runs (169 atoms): 546 to 6,864 s each on 16 vCPUs (AMD EPYC, Intel Xeon).", "HSE06 single point, 4 runs (169 atoms): 672 to 1,962 s each on 16 vCPUs (AMD EPYC, Intel Xeon).", "r²SCAN relaxation, with no result as it passed its time limit: 21,604 s on 16 vCPUs (Intel Xeon)."]}